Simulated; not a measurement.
{"formula": "Sc2TiCo2", "space_group": "Immm", "property": "Bader charges", "method": {"name": "r²SCAN, with Bader's analysis of the density", "program": "our DFT code", "known_error": "In our tests on over 100 crystals, our DFT code's and VASP's mean charges of an element differed by 0.01 e in the median, and by about 0.3 e at most, in perchlorates, where our DFT code's match a calculation with all the electrons."}, "notes": ["A Bader charge is not an oxidation state: in a salt it's usually smaller, and in an alloy it also counts how the atoms share the space.", "Our own script averages the atoms' charges, and gives any maximum of the density on a bond between two like atoms of a non-metal or metalloid to those atoms.", "Electrons between the atoms, as in an electride, count as an atom's unless the density has a maximum there.", "The remaining notes are on the crystal's structure and ground state.", "r²SCAN puts the magnetic metals Cr, Fe and Co too low in energy beside many of their compounds, so one that has been made can seem unstable, most of all where that element is among its competing phases."], "caution": "The crystal's structure or ground state is in some doubt; see the notes after the results.", "values": {"mean_charges_e": {"Sc": 1.46, "Ti": 0.69, "Co": -1.81}, "mean_basin_volumes_Å3": {"Sc": 11.8, "Ti": 14.5, "Co": 21.9}}, "structure": {"cell": {"a": 3.724, "b": 5.275, "c": 8.343}, "sites": [["Sc", "4i", 0, 0, 0.2958], ["Ti", "2b", 0, 0.5, 0.5], ["Co", "4g", 0, 0.2834, 0]], "relaxed_in": "r²SCAN", "starting_structure": "a calculated one from the Alexandria database"}, "ground_state": {"method": "r²SCAN", "program": "our DFT code", "energy_above_hull_meV_per_atom": 122, "magnetic_order": "antiferromagnetic", "kind_of_order_is_decided_in_this_method": false}, "notes_on_the_results": {"notes": ["The remaining notes are on the crystal's structure and ground state.", "The magnetic order is undecided, since the lowest states are too close to rank with confidence. DFT often gives a metal weak moments that the real one lacks, so this one's may not be real."]}, "run_times": {"this_property": ["Our DFT code, r²SCAN single point with Bader charges (10 atoms, 588 k-points, spin-polarised): 53 s on 16 vCPUs (AMD EPYC)."]}}